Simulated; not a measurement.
{"fragment": "CH2C", "formula": "C2H2", "face": "W(110)", "about": "Part of a network of reactions for the thermal atomic layer deposition of W on itself. The slab was cut from the crystal at rev-vdW-DF2's lattice (a = 3.172 Å), and is 6.7 Å thick, with its lowest 50% of atoms held. In rev-vdW-DF2's tests of this slab with Cl, CO and an adatom, a finer k-mesh than the energies' moved an energy of adsorption by up to 0.04 eV (2.1%), a wider cell (where the site was the same) by 0.010 eV (0.5%), and more held layers by 0.02 eV (0.8%), where the percentages are of those energies' mean size.", "method": "Plane-wave PAW DFT. rev-vdW-DF2 made the structures and vibrations, from starts that learned potentials proposed, and r²SCAN+rVV10, optB88-vdW and RPBE are single points on those structures. optB88-vdW is close kin to rev-vdW-DF2, so their agreement shows little, and RPBE has no dispersion, so it binds large fragments too weakly. A star marks what is adsorbed. Each fragment is alone in its cell on a clean face, where a film that grows is crowded and rough. Energies are electronic, with no zero-point energy unless they say so. The slab is W64, with its lowest 32 atoms held, in a cell of 1.14 nm² by 22.5 Å, with a dipole correction. Its k-mesh is 3×3 for structures and 3×3 for energies, which are extrapolated from a Gaussian smearing of 0.2 eV. Each energy had a search for lower electronic states. rev-vdW-DF2's also tested for a magnet, and the other methods have spin only where it found one. Free molecules and solids were relaxed in rev-vdW-DF2 too, in cells and meshes of their own, and each method has one cutoff for them and the slab. Atoms count as bonded within 1.22 times the sum of their covalent radii plus 0.1 Å, and hollows of different stacking aren't told apart. Wavenumbers are with the slab held still, so by the reduced mass the stretch of a bond to one of its atoms is too low, by up to about half where that atom is much the lighter.", "search": "The learned potential PET-MAD relaxed 40 starts, which were made by docking it at random sites. It then tried 16 changes to the lowest. Another learned potential relaxed 96 more starts. DFT relaxed 4 of the proposed structures.", "known_errors": ["Against 9 binding energies of H, O and small molecules on Ru, Rh and Ir, derived from measurements, the mean absolute error was 0.33 eV (29% of the mean size) in rev-vdW-DF2, 0.49 (43%) in r²SCAN+rVV10, 0.33 (29%) in optB88-vdW and 0.29 (25%) in RPBE. In rev-vdW-DF2, all of them were too strong. RPBE's error is mostly that of NH₃ and two alkanes, which it binds too weakly or not at all. In rev-vdW-DF2, 7 differences between them of over 0.2 eV (0.61 on average) were 25% off, and 100% had the right sign. So rev-vdW-DF2 missed our pass mark (0.2 eV and 25%, with differences under 50% off and 85% right in sign). Trends between faces are barely tested. No measured case had a halogen, a precursor or a large ligand, or was on Mo or a compound.", "A random 75 early fragments were searched again, about three times as hard and from another seed. In rev-vdW-DF2 that found a state over 0.1 eV lower (3% of a mean formation energy) in 6 of them, by at most 0.8 eV. The larger ones among them had had about 50 to 65 starts on PET-MAD, where later ones have 112."], "formation_energy_eV": {"reaction": "2 CH4(g) → CH2C* + 3 H2(g)", "rev-vdW-DF2": 1.09, "r²SCAN+rVV10": 1.11, "optB88-vdW": 1.18, "RPBE": 1.8, "range": "0.71 eV, 55% of their mean size (0.09 eV without RPBE)", "signs": "agree"}, "in_rev-vdW-DF2": {"bonded": "C to 3 W; C to 2 W", "bonds_to_the_slab_Å": {"C1–W(s)": [2.09, 2.13, 2.21], "C2–W(s)": [2.27, 2.54]}, "own_bonds_Å": {"C1–C2": 1.45, "C2–H3": 1.1, "C2–H4": 1.14}, "bader_charge_e": -1.18, "bader_charges_e": {"C1": -0.9, "C2": -0.32, "H3": 0.06, "H4": -0.02}, "work_function_eV": {"clean": 5.02, "with_it": 4.84}, "d_band_centre_of_the_bonded_atoms_when_clean_eV": 0.0, "largest_move_of_a_slab_atom_Å": 0.11, "wavenumbers_cm-1": "211 246 345 415 516 575 883 953 1145 1385 2566 2972", "poses_and_their_eV_above_it_on_the_structures_mesh": [["C to 3 W; C to 2 W", 0.0], ["C to 4 W; C to 1 W", 0.07], ["C to 3 W; C to 1 W", 0.08]], "structure_Å": "C1 0.00 0.00 1.32; C2 -0.57 1.18 1.93; H3 -0.08 1.72 2.75; H4 -1.68 1.18 2.14; W(s) 1.44 -0.92 0.11; W(s) 0.53 1.70 0.01; W(s) -1.34 -0.98 -0.01; W(s) -2.23 1.72 0.08"}, "run_times": ["a search for a fragment's poses with the learned potential PET-MAD (68 atoms): 74 s on 16 vCPUs (AMD EPYC).", "relaxations with a learned potential, and not DFT (68 atoms): 13 s on one shared H100.", "rev-vdW-DF2 relaxation of a slab, 5 runs (64 to 68 atoms): 78 to 294 s each on 16 vCPUs (AMD EPYC, Intel Xeon).", "rev-vdW-DF2 single point on a slab, with a search for lower electronic states, 4 runs (64 to 68 atoms): 35 to 698 s each on 16 vCPUs (AMD EPYC, Intel Xeon).", "r²SCAN+rVV10 single point on a slab, with a search for lower electronic states, 2 runs (64 to 68 atoms): 163 to 196 s each on 16 vCPUs (AMD EPYC, Intel Xeon).", "optB88-vdW single point on a slab, with a search for lower electronic states, 2 runs (64 to 68 atoms): 65 to 75 s each on 16 vCPUs (AMD EPYC).", "RPBE single point on a slab, with a search for lower electronic states, 2 runs (64 to 68 atoms): 36 to 95 s each on 16 vCPUs (AMD EPYC, Intel Xeon).", "rev-vdW-DF2 force constants of an adsorbate by finite differences in the DFT code (68 atoms): 891 s on 16 vCPUs (Intel Xeon)."]}